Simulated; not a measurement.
{"formula": "Tl2MnCl3F", "space_group": "Immm", "property": "magnetic ground state among collinear orders", "method": {"name": "r²SCAN+U+rVV10 (U = 1.7 eV on Mn)", "program": "dft", "known_error": "On oxides and halides with a U in our tests, it told rightly whether a magnet has a net moment or is an antiferromagnet in 158 of 184, missed measured ordered moments by 0.3 μB on average, and gave an order to 10 of 11 that really have none. Its competing phases and elements may have used any of our builds. Put on one zero, their energies agreed within 0.13 meV per atom in nine of ten, but about one magnetic run in fifty ended in another state."}, "notes": ["The moments are spins alone, and a site's is that within a sphere whose radius is about 0.4 of its atom's shortest bond.", "The values with spin–orbit coupling rest on a further run, with no atom moved and the spins started along c. All the others leave it out.", "In our tests on five chlorides and bromides, the gap in r²SCAN with a U was up to 1.5 eV too narrow. We have tested no fluoride, whose gap may be several eV too narrow.", "With spin–orbit coupling a gap in r²SCAN+U+rVV10 is usually too narrow, so it needn't be nearer the real one than the gap without."], "caution": "Some of these results are doubtful; see the notes after them.", "structure": {"cell": {"a": 4.082, "b": 5.09, "c": 16.456}, "sites": [["Tl", "4i", 0, 0, 0.3508], ["Mn", "2a", 0, 0, 0], ["Cl", "2d", 0.5, 0, 0.5], ["Cl", "4i", 0, 0, 0.1568], ["F", "2b", 0, 0.5, 0.5]], "relaxed_in": "r²SCAN+U+rVV10 (U = 1.7 eV on Mn)", "starting_structure": "a calculated one from the Alexandria database"}, "values": {"magnetic_order": "antiferromagnetic", "kind_of_order_is_decided_in_this_method": true, "net_moment_μB_per_formula_unit": 0.0, "site_moments_μB": {"Mn": [4.11, -4.11]}, "with_spin_orbit": {"sizes_of_spin_moments_μB": {"Mn": 4.11}}, "without_it_on_the_same_k_points": {"sizes_of_spin_moments_μB": {"Mn": 4.11}}, "list_of_orders": [{"order": "the ground state's order (spins opposed in all of the Mn–Mn pairs at 4.09 Å, all at 5.10 Å and half at 8.85 Å)", "energy_meV_per_magnetic_atom": -25}, {"order": "spins opposed in none of the Mn–Mn pairs at 4.09 Å, all at 5.10 Å and half at 8.85 Å", "energy_meV_per_magnetic_atom": -17.0}, {"order": "spins opposed in all of the Mn–Mn pairs at 4.09 Å, none at 5.10 Å and half at 8.85 Å", "energy_meV_per_magnetic_atom": -9.7}, {"order": "parallel spins", "energy_meV_per_magnetic_atom": 0}]}, "ground_state": {"method": "r²SCAN+U+rVV10", "program": "dft", "energy_above_hull_meV_per_atom": 12}, "notes_on_the_results": {"notes": ["By their coarse meshes of k-points, the list's energies can be several meV off.", "Spins are opposed in all of the Mn–Mn pairs at 4.08 Å and in all at 5.09 Å. The spins form alternating (110) layers, 3.2 Å apart. The pairs that Cl or F bridges at over 140° are Mn–F–Mn at 4.08 Å (180°), all opposed; and Mn–Cl–Mn at 5.09 Å (180°), all opposed.", "This is the lowest state found from five collinear starts. The list's distances and energies, per Mn, are from rougher runs with fewer k-points, on the structure relaxed from parallel spins. With the two compared states relaxed and with the full k-points, this state lies 25 meV per Mn below parallel spins. The list leaves out further states, from +0.1 up."]}}